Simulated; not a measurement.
{"material": "I4₁/amd HfSiO₄(101) on Fm-3m NiSi₂(110)", "what": "A dielectric film's permittivity, and the inverse capacitance of its ideal interface, calculated in r²SCAN+rVV10", "check_against_measurements": "The interface capacitance from this method failed its check against measurements, so it is only an ideal, abrupt interface's and shouldn't be taken for a real device's. On six measured capacitors it did worse than guessing, being about 60 m²/F too low for two of amorphous Al₂O₃, for which sapphire stood in, and from 7 too low to 9 too high for the others. The permittivities were far better than guessing, but also missed the bars that were set beforehand: the static one through a few crystals with soft modes, and the electronic one narrowly.", "cell": {"method": "Both lattices are from r²SCAN+rVV10 in VASP, and the electrode is strained to fit the film. This is the pair's smallest fit, whose faces needn't be those that would grow. The learned potential PET-MAD, with D3's dispersion, relaxed 32 placings and chose the endings and how the two lie. r²SCAN+rVV10 in our DFT code then relaxed the stack to 0.01 eV/Å, within any symmetry that it nearly had, and with the electrode's last 3 Å held where that potential left it. The DFT runs have no spin. It wasn't searched for unstable modes, and nothing tests whether the two would react.", "film": {"bulk_lattice_lengths_A": [6.557, 6.557, 5.963], "atoms": 120, "thickness_between_outer_atoms_A": 20.8, "plane_at_the_interface_before_relaxing": "4 O and 2 Hf"}, "electrode": {"bulk_lattice_lengths_A": [5.375, 5.375, 5.375], "atoms": 45, "thickness_between_outer_atoms_A": 8.6, "plane_at_the_interface_before_relaxing": "3 Ni and 6 Si", "strain_in_the_plane": "−0.4% and −4.8%"}, "shortest_distance_across": "1.75 Å, from the electrode's Si to the film's O"}, "definitions": "The permittivity is along the film's normal. For a film of thickness t, 1/C per area is t/(ε ε₀) plus this one interface's inverse capacitance, and a capacitor's other interface adds its own. t counts from where the film would begin if all its atoms had the density of its middle, and each Å by which that plane is moved into the film adds 11.29/ε m²/F. A negative value only means that the film acts thinner than t. The added oxide thickness is the same quantity in Å of SiO₂. The electrode's imperfect screening is included. A small part of that, the Fermi level's rise within its bands, was worked out from its levels outside the program. Here t counts from 1.16 Å above the electrode's highest atom. Our DFT code's own output counts t from the input's dielectric_boundary, midway between the two sides, and lacks that small part, so it prints another value.", "with_relaxed_ions": {"method": "r²SCAN+rVV10, on 4×3 k-points with 0.15 eV of Gaussian smearing. A charged sheet over the film draws in 3×10¹² electrons per cm², and the values come from a straight line through the potential's change in the film. The ions relax in its field, at 0 K, with the film free along its normal and in shear but clamped in its plane. Constant forces cancel those that the first relaxation left.", "program": "Our DFT code (PAW, 500 eV)", "known_error": "The permittivity was a median of 4% from measurements at room temperature, on 39 crystals, but four of the five measured above 30 came out 18 to 110% too high. The inverse capacitance failed its check, and in trials on about 40 stacks a thicker film, a tighter relaxation or an electrode's finer k-mesh moved it by up to 0.8 m²/F, but for one that then fell into another structure.", "errors_from_the_lines_bend_and_any_leak_alone": {"permittivity": 0.02, "inverse_capacitance_m2_per_F": 0.02}, "static_permittivity": 11.5, "inverse_interface_capacitance_m2_per_F": 0.6, "added_oxide_thickness_A": 0.2}, "with_frozen_ions": {"method": "r²SCAN+rVV10, on 4×3 k-points with 0.15 eV of Gaussian smearing. A charged sheet over the film draws in 3×10¹² electrons per cm², and the values come from a straight line through the potential's change in the film. The ions are frozen.", "program": "Our DFT code (PAW, 500 eV)", "known_error": "The permittivity was 5% too high on average, against 36 measured crystals. This inverse capacitance wasn't compared with measurements. A k-mesh twice as fine moved it by up to 0.3 m²/F on ten electrodes. VASP repeated it within 0.5 on five of the six stacks that had a value in both codes.", "errors_from_the_lines_bend_and_any_leak_alone": {"permittivity": 0.001, "inverse_capacitance_m2_per_F": 0.01}, "electronic_permittivity": 3.77, "inverse_interface_capacitance_m2_per_F": 3.2, "added_oxide_thickness_A": 1.1}, "bulk_crystal": {"method": "The dielectric response of the film's bulk crystal in r²SCAN+rVV10, along the film's normal, at 0 K and in a fixed cell", "program": "our DFT code", "known_error": "Against measurements, the electronic value was 5% too high on average (41 crystals). The static one was a median of 5% off (43), but up to 60% too high where a mode is soft, and over three times too high in rutile.", "pressure_at_this_lattice_GPa": 0.7, "static_permittivity": 11.4, "electronic_permittivity": 3.77}, "structure": {"about": "As relaxed above. The first 120 atoms are the film's.", "cell_in_the_plane_A": [[-3.9, 5.271], [-7.125, -5.271]], "symbols": "Hf O O O O Si Si O O O O Hf Hf O O O O Si Si O O O O Hf Hf O O O O Si Si O O O O Hf Hf O O O O Si Si O O O O Hf Hf O O O O Si Si O O O O Hf Hf O O O O Si Si O O O O Hf Hf O O O O Si Si O O O O Hf Hf O O O O Si Si O O O O Hf Hf O O O O Si Si O O O O Hf Hf O O O O Si Si O O O O Hf Ni Si Si Ni Si Si Ni Si Si Ni Si Si Ni Si Si Ni Si Si Ni Si Si Ni Si Si Ni Si Si Ni Si Si Ni Si Si Ni Si Si Ni Si Si Ni Si Si Ni Si Si", "positions_A": "-8.15 -1.81 36.94; -9.52 -0.36 37.11; -7.17 -3.54 37.11; -2.64 2.27 36.64; -6.59 -0.65 36.29; -5.25 0.34 36.37; -2.57 2.32 35.06; -8.36 -1.96 34.93; -5.12 0.44 34.69; -3.84 2.90 34.26; -2.38 0.94 34.26; -6.83 -0.83 33.96; -4.14 1.16 32.90; -7.18 -2.60 32.54; -8.62 -0.65 32.55; -5.86 -0.11 32.29; -2.67 2.24 31.80; -8.49 -2.06 31.77; -5.73 -0.02 30.67; -4.44 0.94 30.65; -8.36 -1.97 30.16; -1.53 0.52 29.89; -3.99 3.84 29.89; -2.98 2.02 29.57; -7.35 -1.22 28.46; -3.29 0.28 28.15; -4.74 2.23 28.16; -1.98 2.76 27.87; -5.90 -0.14 27.38; -4.59 0.82 27.36; -8.97 -2.41 26.25; -7.66 -1.45 26.23; -4.45 0.93 25.75; -3.14 3.41 25.46; -1.70 1.46 25.46; -6.21 -0.37 25.15; -3.45 1.67 24.04; -6.51 -2.11 23.73; -7.96 -0.16 23.74; -5.21 0.40 23.46; -2.00 2.74 22.97; -7.82 -1.57 22.95; -5.07 0.48 21.84; -3.76 1.44 21.80; -7.70 -1.46 21.33; -0.85 1.03 21.06; -3.34 4.32 21.07; -2.30 2.52 20.71; -6.71 -0.73 19.65; -2.56 0.81 19.32; -4.09 2.71 19.32; -8.48 -1.93 18.98; -5.15 0.27 18.65; -3.88 1.31 18.52; -8.33 -1.88 17.33; -6.95 -0.97 17.34; -3.83 1.33 16.92; -9.52 -1.15 16.52; -8.14 -3.34 16.71; -5.49 0.22 16.54; -6.53 3.47 36.94; -4.01 -0.36 37.11; -5.56 1.73 37.11; -8.16 2.27 36.64; -1.08 -0.65 36.29; -10.76 0.34 36.37; -4.18 -2.95 35.06; -2.84 -1.96 34.93; -6.73 -4.83 34.69; -5.45 -2.37 34.26; -7.90 0.94 34.26; -1.32 -0.83 33.96; -5.75 -4.11 32.90; -5.57 2.67 32.55; -3.11 -0.65 32.55; -0.35 -0.11 32.29; -8.19 2.24 31.80; -2.98 -2.06 31.77; -4.12 5.25 30.67; -6.05 -4.33 30.65; -2.85 -1.97 30.16; -7.04 0.52 29.89; -5.60 -1.43 29.89; -4.60 -3.26 29.57; -1.84 -1.22 28.46; -8.80 0.28 28.15; -6.35 -3.04 28.16; -3.59 -2.51 27.87; -4.28 5.13 27.38; -6.21 -4.45 27.36; -3.45 -2.41 26.26; -2.15 -1.45 26.23; -6.07 -4.34 25.75; -4.75 -1.86 25.46; -7.21 1.46 25.46; -0.70 -0.37 25.15; -5.06 -3.60 24.05; -4.90 3.17 23.72; -2.45 -0.16 23.73; -6.81 -4.89 23.46; -7.51 2.74 22.96; -2.31 -1.56 22.94; -6.67 -4.80 21.85; -5.36 -3.85 21.81; -2.19 -1.46 21.31; -6.37 1.03 21.05; -4.95 -0.94 21.09; -3.93 -2.74 20.73; -1.16 -0.72 19.65; -8.08 0.83 19.30; -5.69 -2.54 19.38; -2.98 -1.93 18.95; -10.68 0.35 18.66; -5.50 -3.90 18.53; -6.61 3.34 17.35; -5.31 4.32 17.35; -5.46 -3.76 16.94; -3.89 -1.30 16.34; -6.45 1.91 16.69; -7.06 -5.00 16.54; -9.15 -0.29 6.11; -7.12 -4.15 6.00; -7.27 -1.71 6.00; -7.20 -2.93 8.08; -5.38 -1.59 7.94; -9.23 0.99 7.95; -9.15 -0.31 9.96; -7.10 -4.23 9.95; -7.28 -1.64 9.95; -7.19 -2.93 11.81; -5.37 -1.52 11.94; -9.21 1.00 11.96; -9.13 -0.29 13.85; -7.13 -4.13 13.78; -7.24 -1.71 13.84; -1.80 -0.29 6.11; -3.67 1.12 6.00; -3.82 3.56 6.00; -3.75 2.34 8.08; -9.06 -1.58 7.94; -1.88 0.99 7.95; -1.77 -0.31 9.91; -3.65 1.02 9.94; -3.83 3.61 9.96; -3.72 2.28 11.82; -9.07 -1.58 11.97; -1.87 0.93 11.92; -1.79 -0.35 13.81; -3.62 1.07 13.91; -3.84 3.47 13.86; -5.47 -0.29 6.11; -7.34 1.12 6.00; -3.60 -1.71 6.00; -7.42 2.34 8.08; -5.61 3.69 7.94; -5.56 0.99 7.95; -5.48 -0.28 9.89; -7.35 1.05 9.93; -3.62 -1.62 9.94; -7.44 2.36 11.76; -5.60 3.65 11.93; -5.61 1.01 11.92; -5.54 -0.21 13.84; -7.40 1.37 13.87; -3.74 -1.51 14.61"}, "run_times": ["structure search with the learned potential PET-MAD and D3 (165 atoms): 550 s on 16 vCPUs (AMD EPYC).", "r²SCAN+rVV10 relaxation of the stack in our DFT code (165 atoms): 278 s on 32 vCPUs (AMD EPYC).", "r²SCAN+rVV10 gating of the stack with frozen ions in our DFT code (165 atoms): 869 s on 16 vCPUs (AMD EPYC).", "r²SCAN+rVV10 gating of the stack with relaxed ions in our DFT code (165 atoms): 2,117 s on 32 vCPUs (AMD EPYC).", "r²SCAN+rVV10 dielectric response of the bulk crystal in our DFT code (12 atoms): 65 s on 16 vCPUs (AMD EPYC)."]}